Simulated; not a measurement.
{"formula": "Y(CH3ON)2(HCO2)3", "space_group": "C2", "property": "Bader charges", "method": {"name": "r²SCAN, with Bader's analysis of the density", "program": "our DFT code", "known_error": "In our tests on over 100 crystals, our DFT code's and VASP's mean charges of an element differed by 0.01 e in the median, and by about 0.3 e at most, in perchlorates, where our DFT code's match a calculation with all the electrons."}, "notes": ["Sites are numbered by element in the order of the structure's list, and are given only where an element's atoms differ by 0.05 e or more.", "A Bader charge is not an oxidation state: in a salt it's usually smaller, and in an alloy it also counts how the atoms share the space.", "Our own script averages the atoms' charges, and gives any maximum of the density on a bond between two like atoms of a non-metal or metalloid to those atoms.", "The remaining notes are on the crystal's structure and ground state.", "Another structure of this formula may hold other molecules, as an isomer does, and then isn't a form of the same compound.", "The gap in r²SCAN is typically 20 to 30% too narrow, by our tests."], "caution": "The crystal's structure or ground state is in some doubt; see the notes after the results.", "structure": {"cell": {"a": 11.301, "b": 7.071, "c": 6.531, "beta": 108.93}, "sites": [["N", "4c", 0.1508, 0, 0.9696], ["H", "2a", 0, 0.6018, 0], ["H", "4c", 0.0125, 0.9773, 0.6817], ["H", "4c", 0.1246, 0.1366, 0.9737], ["H", "4c", 0.1884, 0.1495, 0.3896], ["H", "4c", 0.2189, 0.9413, 0.0968], ["Y", "2b", 0, 0.5179, 0.5], ["C", "2a", 0, 0.4473, 0], ["C", "4c", 0.089, 0.9001, 0.799], ["C", "4c", 0.2394, 0.2207, 0.5432], ["O", "4c", 0.0037, 0.3637, 0.8316], ["O", "4c", 0.1123, 0.7326, 0.7672], ["O", "4c", 0.147, 0.6871, 0.3706], ["O", "4c", 0.1767, 0.3313, 0.6202]], "relaxed_in": "r²SCAN", "starting_structure": "a measured one from the Crystallography Open Database"}, "values": {"mean_charges_e": {"N": -1.33, "H": 0.26, "Y": 2.37, "C": 1.66, "O": -1.29}, "charges_of_unlike_sites_e": {"H1": 0.1, "H2": 0.07, "H3": 0.49, "H4": 0.06, "H5": 0.5, "C1": 1.7, "C2": 1.57, "C3": 1.73}, "mean_basin_volumes_Å3": {"N": 16.9, "H": 4.7, "Y": 12.2, "C": 6.3, "O": 15.7}}, "ground_state": {"method": "r²SCAN", "program": "our DFT code", "energy_above_hull_meV_per_atom": 121, "magnetic_order": "none"}, "notes_on_the_results": {"notes": ["The remaining notes are on the crystal's structure and ground state.", "Another structure of this formula, a measured one (COD 1562659) in space group C222_1, lies 6 meV per atom below the crystal."]}, "run_times": {"this_property": ["Our DFT code, r²SCAN single point with Bader charges (25 atoms, 180 k-points): 15 s on 16 vCPUs (AMD EPYC)."]}}